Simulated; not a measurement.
{"formula": "CrTi3S8", "space_group": "R-3m", "property": "electric field gradients and quadrupole couplings", "method": {"name": "r²SCAN+rVV10", "program": "dft", "known_error": "In our tests on 74 crystals, none a known magnet or with a U, 83 quadrupole couplings lay typically 10% from the measured ones, but small ones can be far off, and in four salts with nearly degenerate d orbitals Fe's Mössbauer splittings were mostly 1.6 to 3 times too large."}, "notes": ["The gradients are for atoms at rest. Vzz is the tensor's principal value of largest size. A coupling is the size of eQVzz/h, for the isotope's tabulated quadrupole moment Q (Stone, IAEA, INDC(NDS)-0833, 2021). A site's number counts its element's sites in the structure's order.", "The gradients are those of the magnetic state, whose order, uneven filling of the orbitals or slight distortion can give a site a gradient or an asymmetry that the structure's symmetry forbids. Where it makes a site's atoms differ, the largest is given. An NQR line leaves out the hyperfine field of that order, which would split it.", "The remaining notes are on the crystal's structure and ground state.", "Without a U, r²SCAN+rVV10 can turn an insulating sulfide or selenide with moments into a metal, as r²SCAN did GaV₄S₈ in our tests, though most such metals had no gap in HSE06 either.", "r²SCAN+rVV10 can give a metal moments that are too large, or that the real one lacks, and can choose the wrong order."], "caution": "Some of these results are doubtful; see the notes after them.", "structure": {"cell": {"a": 6.735, "c": 17.757}, "sites": [["Cr", "3a", 0, 0, 0], ["Ti", "9e", 0.5, 0, 0], ["S", "6c", 0, 0, 0.2526], ["S", "18h", 0.165, 0.835, 0.0794]], "relaxed_in": "r²SCAN+rVV10", "starting_structure": "a calculated one from the Alexandria database"}, "values": {"sites": {"Cr": {"Vzz_1e21_V_per_m2": -3.63, "asymmetry": 0.0, "isotope": "53Cr", "quadrupole_coupling_size_MHz": 13.2, "highest_NQR_line_MHz": 6.59}, "Ti": {"Vzz_1e21_V_per_m2": -2.01, "asymmetry": 0.07, "Vzz_axis": "along c", "isotope": "49Ti", "quadrupole_coupling_size_MHz": 12.0, "highest_NQR_line_MHz": 2.57}, "S1": {"Vzz_1e21_V_per_m2": -2.75, "asymmetry": 0.01, "isotope": "33S", "quadrupole_coupling_size_MHz": 4.61, "highest_NQR_line_MHz": 2.31}, "S2": {"Vzz_1e21_V_per_m2": -3.36, "asymmetry": 0.75, "isotope": "33S", "quadrupole_coupling_size_MHz": 5.63, "highest_NQR_line_MHz": 3.07}}}, "ground_state": {"method": "r²SCAN+rVV10", "program": "dft", "energy_above_hull_meV_per_atom": 56, "magnetic_order": "antiferromagnetic", "kind_of_order_is_decided_in_this_method": false}, "notes_on_the_results": {"notes": ["Among the atoms of Ti, Vzz lies along 3 different directions.", "At Cr, S1 and S2, a coarser mesh of k-points may change the gradient by up to a quarter, or by 0.04 × 10²¹ V/m² where it is small.", "The remaining notes are on the crystal's structure and ground state.", "The crystal's relaxation began in space group C2/m with 12 atoms in the primitive cell, and ended within 0.03 Å of the higher symmetry of space group R-3m.", "The magnetic order is undecided, since the lowest states are too close to rank with confidence."]}, "run_times": {"this_property": ["r²SCAN+rVV10 single point with electric field gradients, 2 runs (24 atoms, spin-polarised): 46 s (192 k-points) and 70 s (480 k-points) on 16 vCPUs (AMD EPYC)."]}}